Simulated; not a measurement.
{"formula": "Gd2Ti2O7", "space_group": "Cmc2_1", "property": "surface energy and band edges", "of": {"face": "(1 0 0)", "termination": "Gd2Ti2O7, with Gd2Ti2O7 at 1.88 Å beneath it as cut"}, "method": {"name": "r²SCAN on a slab, with HSE06 for the band edges that are marked so", "program": "dft", "known_error": "Magnets with a gap are untested, and on ten faces of other crystals ionisation energies were on average 0.8 eV too low in r²SCAN and 0.4 eV off in HSE06, and up to 1.7 and 1.1 too low."}, "notes": ["The slab was started in the crystal's magnetic order, and no other was tried at the face.", "The band edges are the crystal's own, and leave out the face's states in the gap.", "The moments are sizes, for each element's outermost atoms, however deep those lie. Each is within a sphere whose radius is about 0.4 of its atom's shortest bond, so a change in that bond at the face changes the value by that alone.", "The cut breaks 17.0 Gd–O (2.29 to 2.85 Å) and 5.7 Ti–O (1.94 to 1.95 Å) bonds per nm², for the two new faces together.", "The slab's atoms weren't shaken in DFT, so any distortion that orders the orbitals at the face may have been missed. In our tests with a U on six faces whose ions have a choice of orbitals, shaking lowered two surface energies, by 12 and 23%.", "The slab is bare and stoichiometric. A learned potential (PET-OMat, with Tb for Gd) chose its cut and starting positions, from which r²SCAN relaxed it, with its middle held. A reconstruction may have been missed.", "The remaining notes are on the crystal's structure and ground state.", "In a wide-gap oxide of Ti, V, Nb, Ta, Mo or W, the gap in r²SCAN is typically 0 to 15% below the measured edge of absorption, by our tests.", "r²SCAN can choose the wrong magnetic order, or give one to a crystal that really has none."], "caution": "The crystal's structure or ground state is in some doubt; see the notes after the results.", "structure": {"cell": {"a": 3.755, "b": 25.129, "c": 5.617}, "sites": [["Gd", "4a", 0, 0.0476, 0], ["Gd", "4a", 0, 0.2049, 0.4392], ["Ti", "4a", 0, 0.3374, 0.495], ["Ti", "4a", 0, 0.4346, 0.0245], ["O", "4a", 0, 0.0474, 0.5781], ["O", "4a", 0, 0.149, 0.0568], ["O", "4a", 0, 0.2776, 0.7018], ["O", "4a", 0, 0.2983, 0.2292], ["O", "4a", 0, 0.3731, 0.8814], ["O", "4a", 0, 0.4107, 0.3606], ["O", "4a", 0, 0.4814, 0.7585]], "relaxed_in": "r²SCAN", "starting_structure": "a guess, made by putting other elements into another crystal's structure, and relaxing or resizing it with learned potentials", "slab": {"atoms": 198, "thickness_A": 16.9, "surface_cell": {"a": 5.62, "b": 25.13, "gamma": 90.0}}}, "values": {"surface_energy_J_per_m2": 1.29, "ionisation_energy_eV": 5.67, "electron_affinity_eV": 2.2, "ionisation_energy_hse06_eV": 6.34, "electron_affinity_hse06_eV": 1.56, "gap_at_face_eV": 3.35, "filled_surface_states_above_valence_top_eV": 0.12, "tensile_surface_stress_averaged_over_directions_N_per_m": 1.9, "outer_atoms_move_out_from_slab_middle_A": {"Gd": {"least": -0.28, "greatest": -0.16}, "Ti": -0.09, "O": {"least": -0.51, "greatest": 0.33}}, "moment_within_spheres_of_topmost_atoms_μB": {"Gd": 6.8}, "their_moment_within_spheres_in_the_crystal_μB": {"Gd": 6.87}}, "ground_state": {"method": "r²SCAN", "program": "dft", "energy_above_hull_meV_per_atom": 30, "magnetic_order": "ferrimagnetic", "kind_of_order_is_decided_in_this_method": false}, "notes_on_the_results": {"notes": ["The remaining notes are on the crystal's structure and ground state.", "The crystal lies 30 meV per atom above another structure of this formula, one from the Materials Project in space group Fd-3m.", "The magnetic order is undecided, since the lowest states are too close to rank with confidence.", "The gap depends on the order: in r²SCAN and on the same k-points, another state, with opposed spins and no net moment, has a gap that is 0.11 eV wider."]}, "run_times": {"this_property": ["The learned potential PET-OMat, first guess at the structure, which DFT may not use (22 atoms): 13 s on 4 vCPUs (AMD EPYC).", "The learned potential PET-OMat, screening and relaxations of candidate slabs, 6 runs: from 10 s (at most 96 atoms) to 7.8 min (at most 96 atoms, 13 faces) on 16 vCPUs, summing to 23 min.", "r²SCAN relaxation in a fixed cell, 6 runs (spin-polarised, cell with vacuum): from 25 s (22 atoms, 15 k-points, 7 steps) to 9.4 min (198 atoms, 3 k-points, 10 steps) on 16 vCPUs (AMD EPYC), summing to 23 min.", "r²SCAN single point, 13 runs (spin-polarised): from 17 s (22 atoms, 24 k-points, cell with vacuum) to 9.3 min (132 atoms, 6 k-points, cell with vacuum) on 16 vCPUs, summing to 29 min.", "r²SCAN single point (22 atoms, 12 k-points, spin-polarised, cell with vacuum): 39 s on 4 vCPUs (Intel Xeon).", "r²SCAN single point, 2 runs (spin-polarised): 3.0 min (44 atoms, 480 k-points) and 14 min (132 atoms, 40 k-points, cell with vacuum) on 32 vCPUs (AMD EPYC).", "r²SCAN single point with band energies, 3 runs (spin-polarised, cell with vacuum): from 97 s (44 atoms, 24 k-points, bands at 33 k-points) to 17 min (198 atoms, 4 k-points, bands at 14 k-points) on 16 vCPUs (AMD EPYC), summing to 25 min.", "r²SCAN single point with band energies (22 atoms, 36 k-points, bands at 1 k-point, spin-polarised): 28 s on 4 vCPUs (AMD EPYC).", "HSE06 single point with band energies (22 atoms, 36 k-points, bands at 4 k-points, spin-polarised): 61 s on 16 vCPUs (AMD EPYC).", "HSE06 single point, 2 runs (spin-polarised, cell with vacuum): 64 s (22 atoms, 12 k-points) and 2.9 min (66 atoms, 3 k-points) on 16 vCPUs (AMD EPYC).", "HSE06 single point (132 atoms, 3 k-points, spin-polarised, cell with vacuum): 14 min on 32 vCPUs (Intel Xeon).", "Together these used 44 vCPU-hours.", "These runs were for 4 cuts of its faces together."]}}